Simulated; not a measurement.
{"formula": "CrHP2O7·7H2O", "space_group": "P-1", "property": "orbital make-up of the electronic states", "method": {"name": "r²SCAN+U+rVV10 (U = 1 eV on Cr), with Löwdin's projections of the states", "program": "our DFT code", "known_error": "In our tests on eleven compounds of Cr to Ni, VASP's U, which acts on other orbitals than our DFT code's, gave the d states 1 to 9 points more of the valence edge, in one made the lowest empty state another band's, and moved the d states' centre up by up to 0.4 eV and the anion's p down by up to 0.6 in the five where those were compared, while another choice of orbitals often changes a share by 10 to 60% of itself."}, "notes": ["Our DFT code projects the states on free atoms' orbitals, made orthogonal by Löwdin's method, and our own script averages over energy, so counts and shares are approximate.", "A shell's centre is the mean energy of the middle 80% of its filled states, over all its element's atoms, and its marks are the means around their 10% and 90% points. Its count includes its share of the bonds, so a formally empty shell has one too.", "What a shell has below the lowest energy that is counted, as in the 2s bands of N, O and F, is left out, so its count can be short.", "Energies are from the valence-band top, and states are counted down to −12 eV. A shell may have gaps between its marks, so its centre is a mean and needn't be a level. Weight in a distant band can pull a mark far out, and the centre too.", "The U lowers the filled states of the shell that it acts on and raises the empty ones, so these figures depend on its size.", "The shares of the highest filled and the lowest empty state are means over any states that are degenerate with them. Those within 0.3 eV can differ, since a flatter band nearby can outweigh that state.", "The rest of the states lies in shells that aren't named, such as most elements' outer s, or in no orbital, as between the atoms. Most metals' empty p shells aren't projected on, so their neighbours' counts and shares take in part of that weight.", "The remaining notes are on the crystal's structure and ground state.", "In our tests on oxides, the gap in r²SCAN with a U missed measured ones by 0.5 eV on average, and was about as often too wide as too narrow.", "r²SCAN+U+rVV10 can choose the wrong magnetic order, or give one to a crystal that really has none."], "caution": "The crystal's structure or ground state is in some doubt; see the notes after the results.", "values": {"filled_shells": {"Cr 3d": {"electrons_per_atom": 4.0, "centre_eV": -2.01, "lower_mark_eV": -5.8, "upper_mark_eV": -0.1}, "H 1s": {"electrons_per_atom": 0.4, "centre_eV": -7.32, "lower_mark_eV": -8.3, "upper_mark_eV": -4.6}, "P 3p": {"electrons_per_atom": 1.1, "centre_eV": -5.78, "lower_mark_eV": -9.3, "upper_mark_eV": -2.8}, "O 2p": {"electrons_per_atom": 5.0, "centre_eV": -3.86, "lower_mark_eV": -7.8, "upper_mark_eV": -1.3}}, "shares_within_0.3_eV_of_the_valence_band_top_percent": {"Cr 3d": 53, "O 2p": 43, "H 1s": 1, "the rest": 3}, "shares_within_0.3_eV_of_the_conduction_band_bottom_percent": {"Cr 3d": 69, "O 2p": 19, "P 3p": 1, "H 1s": 1, "the rest": 11}, "shares_of_the_highest_filled_state_percent": {"Cr 3d": 48, "O 2p": 48, "H 1s": 1, "the rest": 2}, "shares_of_the_lowest_empty_state_percent": {"Cr 3d": 69, "O 2p": 17, "P 3p": 1, "H 1s": 1, "the rest": 12}, "other_spins_edge_below_the_valence_band_top_eV": 0.65, "other_spins_edge_above_the_conduction_band_bottom_eV": 0.56, "top_and_bottom_have_opposite_spins": false}, "structure": {"cell": {"a": 6.926, "b": 8.735, "c": 10.513, "alpha": 68.21, "beta": 88.3, "gamma": 68.41}, "sites": [["Cr", "2i", 0.2247, 0.0822, 0.2313], ["H", "2i", 0.0781, 0.2649, 0.8263], ["H", "2i", 0.1142, 0.0843, 0.8156], ["H", "2i", 0.1758, 0.2779, 0.5993], ["H", "2i", 0.158, 0.2693, 0.4524], ["H", "2i", 0.2263, 0.8574, 0.4738], ["H", "2i", 0.2127, 0.405, 0.1036], ["H", "2i", 0.2332, 0.7635, 0.3671], ["H", "2i", 0.2625, 0.5868, 0.2556], ["H", "2i", 0.3003, 0.4709, 0.4151], ["H", "2i", 0.3962, 0.8749, 0.0907], ["H", "2i", 0.4026, 0.2689, 0.0569], ["H", "2i", 0.436, 0.4644, 0.6767], ["H", "2i", 0.4174, 0.1145, 0.8247], ["H", "2i", 0.4417, 0.0853, 0.5877], ["H", "2i", 0.4609, 0.8838, 0.6538], ["P", "2i", 0.2041, 0.674, 0.7203], ["P", "2i", 0.1965, 0.7346, 0.9729], ["O", "2i", -0.0042, 0.1009, 0.1138], ["O", "2i", 0.0338, 0.2524, 0.3056], ["O", "2i", 0.1502, 0.6135, 0.1055], ["O", "2i", 0.1611, 0.1835, 0.7835], ["O", "2i", 0.1771, 0.8798, 0.378], ["O", "2i", 0.2433, 0.2856, 0.5149], ["O", "2i", 0.2848, 0.4974, 0.6952], ["O", "2i", 0.2724, 0.6138, 0.8804], ["O", "2i", 0.2627, 0.29, 0.0917], ["O", "2i", 0.3028, 0.7995, 0.6359], ["O", "2i", 0.3264, 0.5716, 0.3452], ["O", "2i", 0.3729, 0.7897, 0.9899], ["O", "2i", 0.429, 0.9189, 0.1598], ["O", "2i", 0.4582, 0.0387, 0.3593]], "relaxed_in": "r²SCAN+U+rVV10 (U = 1 eV on Cr)", "starting_structure": "a measured one from the Crystallography Open Database"}, "ground_state": {"method": "r²SCAN+U+rVV10", "program": "our DFT code", "energy_above_hull_meV_per_atom": 0, "magnetic_order": "ferromagnetic", "kind_of_order_is_decided_in_this_method": false}, "notes_on_the_results": {"notes": ["The remaining notes are on the crystal's structure and ground state.", "The magnetic order is undecided, since the lowest states are too close to rank with confidence.", "The gap depends on the order: in r²SCAN+U+rVV10 and on the same k-points, another state, with opposed spins and no net moment, has a gap that is 0.06 eV wider."]}, "run_times": {"this_property": ["Our DFT code, r²SCAN+U+rVV10 single point with density of states (64 atoms, 48 k-points, 432-point k-mesh for the density of states, spin-polarised): 5.8 min on 16 vCPUs (AMD EPYC)."]}}